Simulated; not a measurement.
{"formula": "Sc2Ru5P3", "space_group": "Cmc2_1", "property": "plasma frequency and Fermi velocity", "method": {"name": "r²SCAN", "program": "The DFT code and BoltzTraP2 26.3.1", "known_error": "In our tests on 28 metals, its plasma frequencies missed the measured ones by 13% in the median and were mostly too high, most of all in the magnets Fe and FeSn, at 1.7 and 2.6 times the measured."}, "notes": ["BoltzTraP2 interpolated the bands from 330 irreducible k-points. The sums over the Fermi surface are at 300 K, without spin–orbit coupling. The plasma frequency is Drude's, unscreened. All electrons are taken to have one mean free path λ, which isn't calculated. Correlations that make electrons heavier are left out."], "structure": {"cell": {"a": 3.971, "b": 23.118, "c": 6.164}, "sites": [["Sc", "4a", 0, 0.0205, 0], ["Sc", "4a", 0, 0.327, 0.0198], ["Ru", "4a", 0, 0.0962, 0.3551], ["Ru", "4a", 0, 0.2064, 0.8156], ["Ru", "4a", 0, 0.2076, 0.2412], ["Ru", "4a", 0, 0.3697, 0.5378], ["Ru", "4a", 0, 0.4436, 0.1594], ["P", "4a", 0, 0.1085, 0.7376], ["P", "4a", 0, 0.2716, 0.5289], ["P", "4a", 0, 0.4566, 0.7856]], "relaxed_in": "r²SCAN", "starting_structure": "a calculated one from the Alexandria database"}, "values": {"plasma_frequency_eV": 1.72, "rms_fermi_velocity_1e5_m_per_s": 1.96, "resistivity_times_mean_free_path_1e-16_ohm_m2": 35.4, "lowest_plasma_frequency_eV": 1.45, "highest_plasma_frequency_eV": 2.16, "resistivity_times_mean_free_path_along_best_axis_1e-16_ohm_m2": 22.4, "resistivity_times_mean_free_path_along_worst_axis_1e-16_ohm_m2": 50.9}, "ground_state": {"method": "r²SCAN", "program": "dft", "energy_above_hull_meV_per_atom": 76, "magnetic_order": "none"}, "notes_on_the_results": {"notes": ["The plasma frequency is 2.16 eV along a, 1.45 along b and 1.45 along c, with a root mean square of 1.72. On their own k-mesh, these sums have 0.42 states per eV and atom at the Fermi level.", "The resistivity times λ is 22.4 × 10⁻¹⁶ Ω m² along a, 49.2 along c and 50.9 along b, with a harmonic mean of 35.4."]}, "run_times": {"this_property": ["r²SCAN single point with band energies, 5 runs (20 atoms, 160 k-points): from 28 s (bands at 68 k-points) to 82 s (bands at 320 k-points) on 16 vCPUs, summing to 4.7 min.", "BoltzTraP2, band interpolation and Boltzmann transport, 3 runs (20 atoms, 10 bands): from 2 s (68 irreducible k-points) to 2 s (330 irreducible k-points) on 4 vCPUs (AMD EPYC), summing to 6 s.", "Together these used 76 vCPU-minutes."]}}